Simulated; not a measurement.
{"formula": "CaN2I2", "space_group": "C2/m", "property": "orbital make-up of the electronic states", "method": {"name": "r²SCAN+rVV10, with Löwdin's projections of the states", "program": "our DFT code", "known_error": "In our tests on 61 crystals, our DFT code and VASP agreed within 0.05 eV on a centre and 1 point on a share nine times in ten, but another choice of orbitals often changes a share by 10 to 60% of itself, and typically moves a centre by 0.1 eV, or by 0.3 for an early metal's d and 0.7 for a metal's p."}, "notes": ["Our DFT code projects the states on free atoms' orbitals, made orthogonal by Löwdin's method, and our own script averages over energy, so counts and shares are approximate.", "A shell's centre is the mean energy of the middle 80% of its filled states, over all its element's atoms, and its marks are the means around their 10% and 90% points. Its count includes its share of the bonds, so a formally empty shell has one too.", "What a shell has below the lowest energy that is counted, as in the 2s bands of N, O and F, is left out, so its count can be short.", "Energies are from the valence-band top, and states are counted down to −12 eV. A shell may have gaps between its marks, so its centre is a mean and needn't be a level. Weight in a distant band can pull a mark far out, and the centre too.", "The shares of the highest filled and the lowest empty state are means over any states that are degenerate with them. Those within 0.3 eV can differ, since a flatter band nearby can outweigh that state.", "The rest of the states lies in shells that aren't named, such as most elements' outer s, or in no orbital, as between the atoms. Most metals' empty p shells aren't projected on, so their neighbours' counts and shares take in part of that weight.", "The empty d shell of Ca is projected on for the shares, and not for the counts.", "The d shell of Ca is wide enough to take in part of the neighbours' states, so its weight in the filled states can be too high.", "These states are calculated without spin–orbit coupling, which would split I 5p.", "The remaining notes are on the crystal's structure and ground state.", "The gap in r²SCAN+rVV10 is typically 20 to 30% too narrow, by our tests.", "With spin–orbit coupling a gap in r²SCAN+rVV10 is usually too narrow, so it needn't be nearer the real one than the gap without."], "caution": "The crystal's structure or ground state is in some doubt; see the notes after the results.", "values": {"filled_shells": {"N 2p": {"electrons_per_atom": 3.0, "centre_eV": -4.91, "lower_mark_eV": -6.6, "upper_mark_eV": -3.7}, "I 5p": {"electrons_per_atom": 5.7, "centre_eV": -1.04, "lower_mark_eV": -1.9, "upper_mark_eV": -0.4}}, "shares_within_0.3_eV_of_the_valence_band_top_percent": {"I 5p": 97, "Ca 3d": 1, "the rest": 1}, "shares_within_0.3_eV_of_the_conduction_band_bottom_percent": {"Ca 3d": 81, "I 5p": 4, "N 2p": 3, "the rest": 11}, "shares_of_the_highest_filled_state_percent": {"I 5p": 99, "the rest": 1}, "shares_of_the_lowest_empty_state_percent": {"Ca 3d": 79, "N 2p": 6, "I 5p": 4, "the rest": 11}}, "structure": {"cell": {"a": 7.692, "b": 4.463, "c": 9.854, "beta": 91.09}, "sites": [["Ca", "2a", 0, 0, 0], ["N", "4i", 0.0701, 0, 0.5107], ["I", "4i", 0.3383, 0, 0.1808]], "relaxed_in": "r²SCAN+rVV10", "starting_structure": "a calculated one from the Alexandria database"}, "ground_state": {"method": "r²SCAN+rVV10", "program": "our DFT code", "energy_above_hull_meV_per_atom": 13, "magnetic_order": "none"}, "notes_on_the_results": {"notes": ["The remaining notes are on the crystal's structure and ground state.", "The crystal's relaxation moved far from the starting structure."]}, "run_times": {"this_property": ["Our DFT code, r²SCAN+rVV10 single point with density of states, 2 runs (5 atoms, 147 k-points, 1,176-point k-mesh for the density of states): 21 to 23 s each on 16 vCPUs (Intel Xeon).", "Of these, the runs added for the analysis of the shells (methods run: r²SCAN+rVV10) used 6.1 vCPU-minutes.", "Of these, the runs added for the analysis of the band edges (methods run: r²SCAN+rVV10) used 5.6 vCPU-minutes.", "A calculation may also rest on runs that weren't added for it."]}}